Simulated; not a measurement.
{"film": "amorphous In–Ga–Zn oxide (In:Ga:Zn = 1:3:6)", "defect": "one H in an oxygen vacancy", "method": "Plane-wave PAW DFT in VASP 6.6.1, with the potentials In_d, Ga_d_GW, Zn, O and H, at 450 eV, in a periodic amorphous cell of about 72 metal atoms, made self-consistent at the one k-point (¼, ¼, ¼). Each run begins with a rough one in PBEsol, which in a charged cell gives a BRMIX warning, as it starts from neutral atoms. Every run is a single point at a structure that r²SCAN relaxed in our DFT code, in a cell that a learned potential had quenched. A defect's structure is a minimum from a search about one site. It needn't be the lowest there, nor its charge the stable one. The cell has one defect for about 100 O, and a uniform background cancels any charge. Its O are matched to the perfect film's by the least movement, which also names any vacant site, and a distance from the defect is from the nearest of that site and its H. r²SCAN and LAK are meta-GGAs, and HSE06 is a screened hybrid. A shift is a core electron's binding energy, as XPS sees it, less its element's mean in the perfect cell. An initial-state shift has no hole, and is that of the depth of r²SCAN's 1s level, for the metals too. A shift with the hole comes from the cost in total energy of taking an electron from one atom's O 1s, In 3d, Ga 2p or Zn 2p shell and out of the cell, while the valence electrons relax, without spin, and the atoms and the other core electrons are held. That cost less the 1s level's depth is set against its mean over eight O, or two atoms of that metal, drawn at random from the perfect cell, and the difference is added to the initial-state shift. A defect's cell is aligned with the perfect one on the levels of the half of the atoms that lie furthest from the defect. The atoms described are any hydroxyl's O, the nearest metal to any H on metal and, where electrons are trapped, the nearby metal or pair of metals whose spheres gain most s electrons in r²SCAN. Beside an H, those must also match the metals that hold the electrons in our DFT code. If that leaves no O or no metal, the most changed one is added, which is that within 4 Å whose 1s level the defect moves most, up or down. In, Ga and Zn count as bonded to O within 2.65, 2.35 and 2.5 Å, and to H within 2.45, 2.2 and 2.25, and H to O within 1.3.", "film's_making": "The film is modelled by 8 cubic, periodic and stoichiometric cells of 154 atoms, with no surface and no hydrogen of their own. A learned potential cooled each from a melt, at 10 K/ps from 1,900 to 700 K, at no pressure. r²SCAN relaxed the cells to zero pressure, though a cube keeps a shear stress of about 1 GPa, and aged them: it put a vacancy (neutral, and +2) or a proton at each O, or a hydride beside each metal atom, relaxed, undid that and relaxed again, and kept any form that was over 0.04 eV lower with no O–O or metal–metal bond. A wider search can still find lower ones. A sputtered or ALD film isn't made so, and its structure may differ.", "known_errors": "An initial-state shift can have the wrong sign beside a defect: in our first 450 or so defects, r²SCAN's hole added 0.4 to 1.0 eV at a hydroxyl, and took 0.3 to 1.0 eV from a metal with trapped electrons, 0.2 ± 0.1 from a hydride's metal and 0.1 ± 0.2 from an O beside a vacancy. Beside a charged defect that was alone, with no free carriers, the shifts would be roughly 0.2 eV higher for each positive charge and lower for each negative one, which can be 100% of them, and that isn't added. The few drawn atoms leave the zero of the shifts with a hole unsure by about 0.04 eV, or 8% of a shift of 0.5 eV. In five defects' cells, a cutoff of 600 eV or four k-points moved r²SCAN's shifts by at most 0.01 eV, or 2% of their mean size. Between gases, such shifts were within about 5% of those of PySCF with all electrons, though each metal had only two or three gases. No larger cell was tried, and no second code has repeated a film.", "lab_check": "Against hydroxyls' measured O 1s shifts in eight crystalline hydroxides and oxyhydroxides, r²SCAN's were 14% (0.16 eV) off on average, mostly too small, which passes our bar of 25%. LAK's and HSE06's were 12% off. In amorphous InGaZnO₄, ZnGa₂O₄ and ZnAl₂O₄, seven separations of O 1s from a metal's line, less the same in that metal's own oxide, were 92% (0.23 eV) off in r²SCAN, which misses that bar, though the sources themselves scatter by 0.1 to 0.3 eV. The shifts of metal–metal bonds in GaSe and InSe had the right sign and were 33% too small, but are too few for a test. No shift at a vacancy or a hydride was checked.", "series": "XPS shifts: single H atoms in oxygen vacancies in amorphous In–Ga–Zn oxide (In:Ga:Zn = 1:3:6)", "cell": {"name": "cell 4, site 70", "atoms_with_no_defect": "In7 Ga21 Zn42 O84", "side_Å": 12.47, "film's_density_g/cm³": 5.44}, "charge": "+1", "hydrogen_is": "H on metal", "metals_about_the_vacant_site_in_the_perfect_film": "Ga2Zn2", "atoms_within_4_Å_of_the_defect_or_described_below,_by_their_numbers_in_this_cell,_xyz_in_Å": "the vacant site: 0.06 -0.34 -0.24; H 153: 0.00 0.00 0.00; Ga 22: 0.37 -0.36 1.50; Zn 61: -0.85 1.81 -0.46; Ga 15: 1.69 -0.21 -1.80; O 139: 0.88 -1.94 -1.89; O 152: 0.51 1.21 -2.14; Zn 68: -0.91 -2.42 -1.26; O 148: -2.13 1.28 0.90; O 150: 2.70 0.32 -0.34; O 110: 1.80 -1.57 1.55; O 141: -0.99 -1.23 2.35; O 78: -2.24 -2.03 -0.04; O 108: 0.89 1.17 2.46; O 87: 0.79 2.88 0.01; Zn 51: -2.66 -0.68 1.35; Ga 9: 3.34 -1.12 0.68; O 140: -1.84 -1.44 -2.98; Ga 10: 1.12 2.92 1.82; Zn 53: 1.74 2.85 -1.74; Zn 35: -0.20 -1.82 -3.84", "about_this_form": ["The perfect film here is a lower form of the cell, to which the search for this defect led, though the drawn atoms are the first form's."], "atoms": [{"line": "O 1s of atom 110", "is": "the most changed O within 4 Å", "neighbours_(and_how_many_O_each_metal_has)": "Ga at 1.82 Å (4 O), Ga at 1.88 Å (3 O), Zn at 1.94 Å (4 O)", "from_the_defect_Å": 2.79, "in_the_perfect_film": "Ga at 1.89 Å (4 O), Ga at 1.93 Å (4 O), Zn at 2.07 Å (4 O), Zn at 2.11 Å (4 O)", "moved_from_there_Å": 0.34, "initial-state_shift_in_r²SCAN_eV": 0.28, "of_which_the_change_from_the_perfect_film_eV": -0.76, "shift_with_the_hole_eV": {"r²SCAN": 0.47, "LAK": 0.5, "HSE06": 0.48}}, {"line": "Ga 2p of atom 22", "is": "the nearest metal to an H on metal", "neighbours": "O at 1.83, 1.88 and 1.88 Å; H at 1.59 Å; nearest metal Zn at 3.05 Å", "from_the_defect_Å": 1.59, "in_the_perfect_film": "O at 1.82, 1.83, 1.87 and 1.93 Å; nearest metal Zn at 3.07 Å", "moved_from_there_Å": 0.11, "initial-state_shift_in_r²SCAN_eV": 0.08, "of_which_the_change_from_the_perfect_film_eV": -0.13, "shift_with_the_hole_eV": {"r²SCAN": -0.03, "LAK": -0.06, "HSE06": -0.03}}], "other_atoms_within_4_Å": {"columns": "the atom (and its neighbours), its distance from the defect in Å, its initial-state shift in r²SCAN, and the change in that from the perfect film, in eV", "rows": ["Zn 61 (4 O and 1 H, was 5 O) 2.05 0.70 0.44", "Ga 15 (4 O, was 5 O) 2.26 0.60 0.50", "O 139 (InGaZn2) 2.45 1.33 0.60", "O 152 (Ga2Zn2) 2.49 0.75 0.36", "Zn 68 (4 O, was 5 O) 2.51 0.26 0.44", "O 148 (Zn4) 2.65 -0.01 -0.04", "O 150 (Ga2Zn) 2.73 0.26 0.29", "O 141 (GaZn2) 2.83 -0.54 -0.24", "O 78 (Zn4) 2.86 -0.57 0.01", "O 108 (Ga3) 2.87 0.47 -0.23", "O 87 (GaZn3) 2.99 0.29 0.08", "Zn 51 (5 O) 3.06 -0.31 -0.18", "Ga 9 (4 O) 3.49 0.31 -0.11", "O 140 (Zn4) 3.51 0.34 0.20", "Ga 10 (4 O) 3.62 0.00 -0.15", "Zn 53 (4 O) 3.77 0.45 0.16", "Zn 35 (4 O) 3.90 0.36 0.27"]}, "initial-state_shifts_in_r²SCAN_of_the_cell's_83_O": {"mean_change_from_the_perfect_film_of_the_10_within_4_Å_eV": 0.03, "greatest_eV": {"here": 1.33, "at_the_same_sites_in_the_perfect_film": 1.04}, "number_over_+0.8_eV": {"here": 5, "at_the_same_sites_in_the_perfect_film": 4}}, "rough_addition_to_the_shifts_beside_the_defect_if_it_were_alone,_with_no_background_or_free_carriers,_as_a_point_charge_in_the_film's_calculated_static_permittivity_eV": 0.23, "mean_seconds_for_one_hole_on_16_vCPUs,_with_the_last_two_starting_from_r²SCAN's_orbitals": {"the start in PBEsol": 284, "r²SCAN": 356, "LAK": 418, "HSE06": 2540}, "run_times": ["r²SCAN ground state, with core levels and field gradients, in VASP, 2 runs (154 atoms): 354 to 512 s each on 16 vCPUs (AMD EPYC, Intel Xeon).", "single points with a core hole in r²SCAN, then LAK, then HSE06, in VASP, 2 runs (154 atoms): 3,237 to 3,964 s each on 16 vCPUs (AMD EPYC, Intel Xeon).", "LAK ground state, with core levels and field gradients, in VASP (154 atoms): 685 s on 16 vCPUs (AMD EPYC).", "HSE06 ground state, with core levels and field gradients, in VASP (154 atoms): 1,943 s on 16 vCPUs (AMD EPYC)."]}